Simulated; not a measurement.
{"formula": "CaTa2O6", "space_group": "Pnma", "property": "spin–orbit splittings at the band edges", "method": {"name": "r²SCAN with spin–orbit coupling", "program": "dft", "known_error": "In our tests on 11 semiconductors with no atom heavier than tellurium, r²SCAN's split-off energies were typically 5% under the measured ones (in Carrier and Wei, arXiv:cond-mat/0403409), while its gaps are usually too narrow, and its spin splittings have had only one test against measurement (Sakano et al., arXiv:1205.3005)."}, "notes": ["The bands, and so the gap, were made self-consistent with spin–orbit coupling, with no atom moved.", "The crystal has an inversion, which with time reversal keeps every level twofold, so no band's spins are split.", "Coordinates of k are in the reciprocal axes of the conventional cell.", "The remaining notes are on the crystal's structure and ground state.", "In a wide-gap oxide of Ti, V, Nb, Ta, Mo or W, the gap in r²SCAN is typically 0 to 15% below the measured edge of absorption, by our tests."], "values": {"r²SCAN_gap_without_the_coupling_eV": 4.09, "r²SCAN_gap_with_the_coupling_eV": 4.06, "valence_top_at": "near k = (0, 0.27, 0)", "conduction_bottom_at": "Γ", "valence_spin_splitting_meV": 0, "valence_spin_splitting_coefficient_α_eV_Å": 0, "conduction_spin_splitting_meV": 0, "conduction_spin_splitting_coefficient_α_eV_Å": 0}, "measured": ["Measured on CaTa2O6 (phase not stated): band gap 4.0 eV."], "structure": {"cell": {"a": 11.093, "b": 7.505, "c": 5.363}, "sites": [["Ca", "4c", 0.0419, 0.25, 0.0416], ["Ta", "8d", 0.1411, 0.5056, 0.538], ["O", "4c", 0.1449, 0.25, 0.4479], ["O", "4c", 0.378, 0.25, 0.1631], ["O", "8d", 0.0241, 0.5406, 0.2712], ["O", "8d", 0.2122, 0.061, 0.8704]], "relaxed_in": "r²SCAN", "starting_structure": "a measured one from the Crystallography Open Database"}, "ground_state": {"method": "r²SCAN", "program": "dft", "energy_above_hull_meV_per_atom": 0, "magnetic_order": "none"}, "notes_on_the_results": {"notes": ["Without the coupling, neither edge is a threefold level that lies clear of the other bands, so no split-off energy is given."]}, "run_times": {"this_property": ["r²SCAN+SOC single point with band energies (36 atoms, 24 k-points, with a search for the band edges): 17 min on 16 vCPUs (AMD EPYC)."]}}